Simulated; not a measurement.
{"formula": "BaSi2", "space_group": "Pnma", "property": "Seebeck coefficient against doping and temperature", "of": {"carriers": "holes"}, "method": {"name": "Boltzmann equation at a constant relaxation time, on r²SCAN's bands with spin–orbit coupling", "program": "The DFT code and BoltzTraP2 26.3.1", "known_error": "In our only tests with gaps over 1 eV in r²SCAN, on three oxides and TiCoSb, whose gaps reach 2.2 eV, it fell short of all 14 measured coefficients, typically by a third. Our checks add no k-points between the lines that a note describes, so a value can occasionally be off by several times what they show, above all where many bands cross near an edge, as in a supercell."}, "notes": ["Each mass is that of one parabolic band with as many holes and the same conductivity or Seebeck coefficient. Those are of the holes alone, and count the undoped crystal's own among them.", "The values without an axis are for grains of all orientations side by side.", "While one sign of carrier conducts, the coefficient depends on how the relaxation time changes with energy, and not on its length. The second set of values has scattering in proportion to the density of states, which in doped crystals missed measurements by more, nearly always falling short, and sometimes had the wrong sign.", "Doping only moves the Fermi level in the static crystal's bands, which is crude at 10²¹ per cm³. Phonon drag and polarons are left out, and whether the crystal can be so doped or so heated isn't calculated."], "caution": "Some of these results are doubtful; see the notes after them.", "structure": {"cell": {"a": 9.019, "b": 6.762, "c": 11.604}, "sites": [["Ba", "4c", 0.0142, 0.25, 0.1922], ["Ba", "4c", 0.3418, 0.25, 0.9047], ["Si", "4c", 0.1981, 0.25, 0.4668], ["Si", "4c", 0.4141, 0.25, 0.5897], ["Si", "8d", 0.1948, 0.0733, 0.6446]], "relaxed_in": "r²SCAN", "starting_structure": "a measured one from the Crystallography Open Database"}, "values": {"net_doping_per_cm3": [1e+18, 1e+19, 1e+20, 1e+21], "seebeck_coefficient_microvolt_per_K": {"300 K": [492, 297, 130, 55], "600 K": [614, 417, 231, 87], "900 K": [423, 479, 289, 116]}, "seebeck_coefficient_with_scattering_by_density_of_states_microvolt_per_K": {"300 K": [428, 233, 60, -16], "600 K": [528, 330, 140, 3], "900 K": [452, 394, 202, 37]}, "seebeck_coefficient_by_axis_microvolt_per_K": {"a": {"300 K": [497, 302, 140, 72], "600 K": [634, 437, 252, 105], "900 K": [593, 499, 306, 126]}, "b": {"300 K": [485, 290, 116, 33], "600 K": [589, 392, 203, 53], "900 K": [153, 448, 264, 99]}, "c": {"300 K": [487, 292, 122, 6], "600 K": [588, 391, 201, 38], "900 K": [null, 444, 256, 82]}}, "conductivity_over_relaxation_time_1e18_per_ohm_m_s": {"300 K": [0.041, 0.41, 3.5, 16], "600 K": [0.026, 0.25, 2.3, 14], "900 K": [0.024, 0.17, 1.6, 11]}, "conductivity_over_relaxation_time_by_axis_1e18_per_ohm_m_s": {"a": {"300 K": [0.065, 0.64, 5.5, 33], "600 K": [0.044, 0.44, 4.1, 29], "900 K": [0.04, 0.32, 3.1, 24]}, "b": {"300 K": [0.029, 0.29, 2.4, 8.0], "600 K": [0.016, 0.16, 1.4, 6.1], "900 K": [0.016, 0.094, 0.86, 5.0]}, "c": {"300 K": [0.03, 0.3, 2.5, 8.0], "600 K": [0.017, 0.17, 1.5, 6.1], "900 K": [0.015, 0.096, 0.88, 4.8]}}, "undoped_seebeck_coefficient_microvolt_per_K": {"600 K": null, "900 K": null}, "undoped_seebeck_coefficient_with_scattering_by_density_of_states_microvolt_per_K": {"600 K": null, "900 K": null}, "undoped_seebeck_coefficient_by_axis_microvolt_per_K": {"a": {"600 K": 460, "900 K": 298}, "b": {"600 K": -451, "900 K": -451}, "c": {"600 K": null, "900 K": null}}, "undoped_conductivity_over_relaxation_time_1e18_per_ohm_m_s": {"600 K": 0.00034, "900 K": 0.017}, "undoped_conductivity_over_relaxation_time_by_axis_1e18_per_ohm_m_s": {"a": {"600 K": 0.00039, "900 K": 0.02}, "b": {"600 K": 0.00032, "900 K": 0.018}, "c": {"600 K": null, "900 K": null}}, "undoped_carriers_of_each_sign_per_cm3": {"600 K": 6300000000000000.0, "900 K": 4.5e+17}, "fermi_level_below_the_valence_band_top_eV": {"300 K": [-0.08, -0.02, 0.06, 0.19], "600 K": [-0.24, -0.12, 0.0, 0.17], "900 K": [-0.43, -0.26, -0.08, 0.14]}, "conductivity_mass_in_electron_masses": {"300 K": [0.68, 0.69, 0.81, 1.7], "600 K": [1.1, 1.1, 1.2, 2.1], "900 K": [1.7, 1.7, 1.8, 2.5]}, "seebeck_mass_in_electron_masses": {"300 K": [0.99, 0.99, 1.1, 1.9], "600 K": [1.3, 1.3, 1.4, 1.5], "900 K": [1.4, 1.4, 1.4, 1.4]}, "highest_power_factor_over_relaxation_time_1e10_W_per_m_K2_s": {"300 K": 6.0, "600 K": 14, "900 K": 18}, "doping_at_that_power_factor_per_cm3": {"300 K": 5e+20, "600 K": 3e+20, "900 K": 4e+20}, "seebeck_coefficient_at_that_power_factor_microvolt_per_K": {"300 K": 73, "600 K": 156, "900 K": 179}, "with_a_coefficient_of_at_least_100_microvolt_per_K": {"highest_power_factor_over_relaxation_time_1e10_W_per_m_K2_s": {"300 K": 5.9}, "doping_at_that_power_factor_per_cm3": {"300 K": 9e+19}, "seebeck_coefficient_at_that_power_factor_microvolt_per_K": {"300 K": 137}}, "gap_of_these_bands_eV": 1.03}, "ground_state": {"method": "r²SCAN", "program": "dft", "energy_above_hull_meV_per_atom": 0, "magnetic_order": "none"}, "notes_on_the_results": {"notes": ["The undoped crystal's own electrons and holes change the coefficient by 10 μV/K or more up to 10¹⁸ per cm³ at 900 K, and the second set's often at heavier doping and lower temperature too. Those values hang on the gap, and on giving electrons and holes the same relaxation time. r²SCAN usually makes a gap too narrow. HSE06 gives these bands a gap of 1.28 eV.", "The bands have a gap of 1.03 eV, against a gap of 1.03 eV without spin–orbit coupling.", "Within 0.3 eV of their top, the valence bands have maxima at a point near k = (0, 0.32, 0) (2 valleys) and at a point near k = (0, 0.15, 0) (2 valleys, 0.15 eV lower). Here k is in the reciprocal axes of the conventional cell. Valleys with a barrier of under 15 meV between them count as one. Where two bands cross, the interpolation can make the crossing look like a valley.", "The sums count the calculated bands' states within 1.2 eV of the band edges, with BoltzTraP2's limit on the Fermi function's argument (fd._FD_XMAX) set to 60. For the second set, our script finds the mean squared velocity at each energy in bins of 0.005 meV, on up to eight randomly shifted k-meshes.", "BoltzTraP2 interpolated the bands from 411 k-points that symmetry leaves distinct, and misses further points near the edges by about 4 meV. The crystal's lattice planes lie up to 11.6 Å apart, so each k-point near a band edge was put on a line of 12 across the zone, at right angles to those planes. As a check, the sums were repeated with lines of half as many, and with a Fourier series that is smoother from one line to the next, each time with other random shifts. That changes the given tables of Seebeck coefficients and conductivities by 3% or less, with a coefficient's size taken as at least 86 μV/K and at most 500. Any that it changes by over 5%, or doesn't give, is null, as is an axis's coefficient wherever its conductivity is. So is any mass or power factor that rests on one, or itself changes by over 10%, or whose best doping isn't settled.", "The undoped values hang on the gap, and the coefficient above all on the assumption that electrons and holes have the same relaxation time. At 600 K they hold only for a perfect crystal, since a real one's defects can outnumber so few carriers. At 300 K so few carriers cross the gap that they aren't given.", "The highest power factor is sought among the dopings of 10¹⁷ to 10²¹ per cm³ that give the coefficient the carriers' own sign, and leave the Fermi level within 0.5 eV of the gap. At 300 K its coefficient is under 100 μV/K in size, so the carriers' own conduction of heat would leave a poor thermoelectric.", "The remaining notes are on the crystal's structure and ground state.", "The crystal's relaxation moved far from the starting structure.", "At its size, the gap in r²SCAN is typically 20 to 40% too narrow, by our tests, and can be under half the real one."]}, "run_times": {"this_property": ["r²SCAN+SOC single point with band energies, 5 runs (24 atoms, 18 k-points): from 37 s (bands at 18 k-points) to 13 min (bands at 244 k-points) on 16 vCPUs, summing to 18 min.", "BoltzTraP2, band interpolation and Boltzmann transport, 3 runs (24 atoms, 22 bands): from 23 s (411 irreducible k-points) to 29 s (301 irreducible k-points) on 4 vCPUs (AMD EPYC), summing to 81 s.", "BoltzTraP2, band interpolation and search for valleys (24 atoms, 22 bands, 173 irreducible k-points): 4 s on 4 vCPUs (AMD EPYC).", "Together these used 4.8 vCPU-hours."]}}